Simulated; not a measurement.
{"formula": "PtTe", "space_group": "R-3m", "property": "relaxed structure and formation energy", "method": {"name": "r²SCAN+rVV10", "program": "our DFT code", "known_error": "On layered crystals in our tests, it missed measured formation enthalpies by 0.08 eV per atom and volumes by 1.9% on average. Its competing phases and elements may have used any of our builds. Put on one zero, their energies agreed within 0.13 meV per atom in nine of ten, but about one magnetic run in fifty ended in another state."}, "notes": ["A learned potential took the relaxation's first steps, and DFT finished it. No distortion of lower symmetry was looked for, except any that an order of spins or orbitals brings, so the crystal may be unstable against one.", "The values with spin–orbit coupling rest on a further run, with no atom moved. All the others leave it out. In our tests on six compounds, our DFT code and VASP differed by 0.01 eV per atom on average in the coupling's effect on the formation energy.", "The hull is built from a list of measured and predicted phases of these elements, in the same method. Most of those were relaxed by a learned potential and then loosely by DFT, which in a few left the potential's cell as it was.", "In our tests the cohesive energies of 22 transition metals missed by 0.4 eV per atom on average, and a compound carries its elements' errors in proportion.", "The states at the Fermi level are averaged over about 0.1 eV.", "The formation energy is relative to fcc Pt and trigonal Te."], "values": {"formation_energy_eV_per_atom": -0.367, "energy_above_hull_meV_per_atom": 0, "cohesive_energy_eV_per_atom": 4.68, "band_gap_eV": 0.0, "states_at_fermi_level_per_eV_per_atom": 0.44, "unenhanced_sommerfeld_coefficient_mJ_per_K2_per_mol_of_atoms": 1.05, "density_g_per_cm3": 11.69, "volume_Å3_per_atom": 22.92, "magnetic_order": "none", "formation_energy_with_spin_orbit_eV_per_atom": -0.34, "band_gap_with_spin_orbit_eV": 0.0, "states_at_fermi_level_with_spin_orbit_per_eV_per_atom": 0.45, "dimensions_of_bonding": 2, "is_polar": false, "nearest_neighbours_Å": {"Pt–Te": 2.6}, "neighbours": {"Pt": "3 Te at 2.60 Å and 3 Pt at 2.72 Å", "Te": "3 Pt at 2.60 Å"}, "lowest_mixture_of_other_formulas": [{"formula": "Pt5Te4", "space_group": "P2_1/c", "share_of_atoms": 0.562, "formation_energy_eV_per_atom": -0.321, "structure_is_by_analogy": true}, {"formula": "Pt3Te4", "space_group": "R-3m", "share_of_atoms": 0.438, "formation_energy_eV_per_atom": -0.408, "structure_is_from": "the Materials Project"}], "energy_above_that_mixture_meV_per_atom": -8}, "measured": ["Measured at an unlisted temperature: a = 3.963 Å and c = 19.980 Å (Zeitschrift für Kristallographie 193, 217, 1990; COD 8104022). The relaxed volume is 1.2% larger. In the measured cell, the relaxed fractional coordinates put every atom within 0.01 Å of its measured place.", "The measured standard entropy is 40.61 J/(K·mol of atoms), at 298.15 K, from low-temperature heat capacities (Grønvold et al., Journal of Chemical Physics, 1961).", "The measured superconducting critical temperature is 0.57 K, by resistivity, susceptibility and heat capacity, on single crystals (McGuire et al., arXiv:2203.06655, 2022).", "The measured Sommerfeld coefficient is 3 mJ/K² per mole of formula units, from 0.63 to 2.3 K, from the heat capacity, on a single crystal (McGuire et al., arXiv:2203.06655, 2022).", "Measured: Sommerfeld coefficient 1.5 mJ/(K² mol of atoms) (from 0.63 to 2.3 K, from the heat capacity, on a single crystal).", "Measured: volume 22.65 Å³/atom (diffraction)."], "structure": {"cell": {"a": 3.964, "c": 20.212}, "sites": [["Pt", "6c", 0, 0, 0.1301], ["Te", "6c", 0, 0, 0.4024]], "relaxed_in": "r²SCAN+rVV10", "before_relaxation": {"source": "a measured one from the Crystallography Open Database", "space_group": "R-3m", "cell": {"a": 3.963, "c": 19.98}, "sites": [["Pt", "6c", 0, 0, 0.13], ["Te", "6c", 0, 0, 0.402]]}}, "notes_on_the_results": {"notes": ["Through its 3 Te, Pt shares corners with 6 Pt (Pt–Te–Pt 99°).", "The strongest bonds, judged by their lengths, form layers, and the shortest contact between those is Te–Te at 3.61 Å.", "Learned potentials relaxed some other structures of this formula and put them higher, and DFT didn't calculate them, so one may still be lower. The nearest are in space groups P4_2/m, P4_2/mmc and P6_3/mmc, and are estimated to lie about 55, 85 and 175 meV per atom higher.", "The relaxed crystal is itself among the listed phases, one from the Materials Project, and the Materials Project or the COD lists a sample in its space group.", "No lower state came from starting with parallel spins."]}, "run_times": {"relaxation_and_ground_state": ["Our DFT code, r²SCAN+rVV10 single point, 4 runs (4 atoms): from 4 s (108 k-points, spin-polarised) to 7 s (392 k-points, spin-polarised, light settings) on 4 vCPUs (Intel Xeon 6975P-C), summing to 20 s.", "Our DFT code, r²SCAN+rVV10 relaxation, 2 runs (4 atoms, 6 steps): 12 s (500 k-points) and 33 s (2,704 k-points) on 4 vCPUs (Intel Xeon 6975P-C).", "Our DFT code, r²SCAN+rVV10 single point with band energies (4 atoms, 500 k-points, bands at 266 k-points): 10 s on 4 vCPUs (Intel Xeon 6975P-C).", "Our DFT code, r²SCAN+rVV10 single point with density of states (4 atoms, 1,728 k-points): 12 s on 4 vCPUs (Intel Xeon 6975P-C).", "Our DFT code, r²SCAN+rVV10+SOC single point with density of states (4 atoms, 1,728 k-points): 10 s on 16 vCPUs (AMD EPYC).", "Together these used 8.5 vCPU-minutes."]}}